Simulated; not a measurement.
{"material": "amorphous SiO₂/largely crystalline HfO₂ with an oxide layer of 50% Ba and 50% In, at 3.6×10¹⁴ cations/cm²", "family": "thinner and thicker dipole layers between amorphous silica and largely crystalline hafnia", "design": {"dopant": "Ba", "codopant": "In", "share": 50, "cations": 4}, "added_cations_1e14_per_cm2": {"Ba": 1.81, "In": 1.81}, "method": "Learned potentials made this structure. NEP89 quenched the two films, and PET-MAD relaxed them, and then, with every mass set to 25 u, melted the middle of the stack at 5000 K, held it at 3200 K for 4.5 ps, cooled it to 1400 K in 9 ps and then to 100 K, and relaxed it. r²SCAN at 500 eV (PAW, Γ point, dipole correction) then relaxed it for up to 12 steps, towards 0.12 eV/Å. Atoms tagged 0 stayed where the potentials put them, and those tagged 2 moved as one body. The undoped stacks' and crystalline oxides' values were calculated beforehand in the DFT code, with the same PAW files. A threshold shift is the vacuum step of a blank, which is the same stack with a layer of HfO₂, less this stack's. The blank's layer has as many cations as this one. What HSE06 adds to the blank is taken from a blank with eight. No cell was tested for whether bonds still join the silica to the hafnia.", "check_against_measurements": "At this dose the method failed its check. With La, Al and Y, mean shifts from the blank were 0.165 V off, where predicting no shift gives 0.166, though the three came out in the measured order. From the stack with no layer, which wasn't the check's zero, they were 0.05 V off. The measured values were interpolated or scaled from other doses, and the other elements and quantities are unchecked at this one. No measured shift was compared for Ba. No measured shift was compared for In.", "limits": "There is no silicon channel, gate metal or fixed charge, and the layer was put at the interface by hand. The potentials have no explicit long-range electrostatics. PET-MAD's energies favour large dipoles more than r²SCAN's do, so it probably exaggerates differences between layers. The slab's free faces can set its gap. The melt's height is fixed by an assumed volume for each oxide, which the added thickness mostly repeats.", "note": "This is one small glass. Its step scatters from glass to glass by 0.6 to 1.2 V, depending on the layer, so only the mean of many is a prediction. A state's shares are as the DFT code divides it among the atoms, and another division would give other shares.", "zero_of_the_shifts": "The blank only adds HfO₂ to HfO₂, which should shift nothing, yet its vacuum step lies 0.21 ± 0.05 V from that of the stack with no layer, for an unknown cause. So the zero of these shifts is unsure by about that much, and those from the blank were mostly more negative than the measured ones.", "threshold_shift_of_all_cells_V": {"mean": -0.468, "standard_error": 0.082, "cells": 128, "mean_from_the_stack_with_no_layer": -0.255}, "r2SCAN": {"vacuum_step_hafnia_less_silica_eV": -0.843, "slab_gap_eV": 2.818, "highest_filled_state_shares": {"O": 0.96, "Si": 0.0, "Hf": 0.04, "Ba": 0.0, "In": 0.0}, "lowest_empty_state_shares": {"O": 0.5, "Si": 0.02, "Hf": 0.09, "Ba": 0.01, "In": 0.38}, "threshold_shift_V": 0.036, "largest_force_left_eV_per_angstrom": 0.073, "dopants": {"Ba": {"effective_coordination_number": 7.76, "oxygen_bond_angstrom": 2.832, "share_of_its_oxygens_on_Si": 0.22, "share_of_its_oxygens_on_Hf": 0.83}, "In": {"effective_coordination_number": 4.5, "oxygen_bond_angstrom": 2.133, "share_of_its_oxygens_on_Si": 0.56, "share_of_its_oxygens_on_Hf": 0.56}}, "Si_O_Si_bridges": 44, "oxygens_on_one_Si": 9, "O_O_bonds": 0}, "HSE06_on_that_structure": {"vacuum_step_hafnia_less_silica_eV": -0.904, "slab_gap_eV": 3.881}, "structure_from_the_learned_potentials": {"cell_angstrom": [10.5, 10.5, 28.0], "elements": "O Si Si O O Si Si O O Si O O Si O O O O O Si O O O O O O O O O Si O O Si O O O Si Si O O O Si O O O Si O O Si O O Si Si Si O Si O O O O Si O O Si Si Si O Si Si O O O O Hf Hf O Hf Hf O O O Hf Hf O O O O O O O O O O Hf O O O Hf Hf Hf O O O O O O Hf O Hf O O O O O O O O O Hf Hf Hf O O O Hf O O O Hf O O Hf Hf Hf O O Hf O O Hf O O Hf O Hf Ba O O In O Ba In O O", "tags": "100010111110100100110000101010101110111100001000010111000110101000100110121112112212122212122221121221112221121211222221211111121211212222111122111111111", "positions_angstrom": [[10.495, 0.283, 9.733], [2.773, 7.508, 6.052], [5.548, 6.995, 6.856], [3.584, 1.217, 7.797], [2.475, 1.153, 10.147], [3.217, 6.475, 8.562], [0.025, 4.372, 10.245], [3.701, 9.467, 12.3], [4.503, 10.116, 9.835], [2.418, 8.84, 13.017], [8.289, 2.479, 9.223], [2.497, 7.604, 7.651], [4.937, 9.35, 11.214], [8.548, 8.969, 5.894], [0.393, 4.509, 6.63], [0.948, 9.661, 12.882], [6.854, 7.806, 7.368], [10.115, 5.268, 8.993], [3.883, 1.043, 9.367], [8.718, 0.958, 16.391], [9.142, 8.653, 8.464], [6.147, 5.694, 6.094], [2.276, 0.732, 5.664], [8.913, 0.657, 7.431], [0.679, 2.997, 9.709], [10.33, 0.14, 5.286], [0.587, 1.697, 11.886], [8.212, 4.478, 7.338], [0.918, 1.491, 10.332], [4.796, 1.503, 5.514], [9.217, 3.99, 11.188], [2.027, 4.667, 6.584], [2.697, 6.8, 10.075], [8.845, 9.859, 11.852], [4.917, 2.203, 9.82], [0.05, 9.358, 8.884], [5.324, 3.759, 9.568], [5.334, 7.831, 11.017], [6.18, 10.174, 11.902], [10.228, 7.516, 12.069], [6.69, 4.342, 6.795], [7.545, 0.778, 5.17], [4.416, 7.71, 5.899], [2.776, 3.269, 6.174], [7.577, 0.208, 11.312], [5.593, 3.934, 7.937], [2.401, 5.958, 5.616], [9.656, 5.201, 7.446], [9.346, 6.672, 6.835], [9.794, 2.472, 14.416], [8.824, 0.057, 5.899], [5.706, 5.84, 17.558], [9.891, 8.976, 12.687], [0.733, 8.272, 9.894], [1.202, 10.078, 5.992], [2.55, 5.073, 8.072], [4.798, 6.534, 8.216], [0.831, 5.454, 11.162], [4.239, 4.738, 10.179], [6.364, 1.635, 5.927], [6.666, 3.99, 10.505], [6.475, 1.238, 7.51], [7.959, 3.063, 10.706], [3.366, 1.736, 6.281], [7.773, 1.135, 8.493], [0.888, 9.844, 7.582], [1.164, 7.107, 10.98], [8.456, 7.984, 7.16], [6.737, 3.186, 5.682], [3.068, 0.888, 13.888], [7.482, 0.098, 9.696], [1.851, 8.677, 5.398], [1.149, 10.476, 18.682], [4.566, 2.236, 22.404], [1.038, 3.982, 16.66], [8.165, 3.624, 18.505], [4.48, 0.723, 15.248], [2.815, 1.088, 22.828], [6.334, 1.038, 14.732], [9.815, 4.804, 19.154], [2.813, 10.153, 21.3], [6.319, 10.152, 21.299], [4.597, 5.709, 13.484], [4.566, 3.489, 20.822], [4.47, 10.006, 16.831], [6.318, 8.779, 22.769], [9.816, 8.778, 22.78], [8.077, 8.741, 20.817], [9.775, 2.349, 18.431], [2.814, 6.34, 22.829], [4.096, 2.403, 16.108], [4.566, 0.764, 21.013], [9.814, 4.898, 21.305], [8.066, 6.017, 21.009], [6.317, 1.087, 22.827], [4.774, 5.107, 16.345], [8.277, 7.773, 15.679], [4.566, 7.486, 22.401], [1.013, 3.772, 18.732], [1.058, 8.74, 20.817], [8.068, 3.491, 20.82], [9.405, 9.037, 14.255], [6.347, 4.817, 18.673], [6.237, 10.046, 19.133], [1.065, 0.768, 21.012], [2.813, 4.9, 21.307], [4.565, 6.014, 21.014], [10.371, 2.176, 16.477], [4.952, 7.115, 18.165], [6.318, 3.528, 22.775], [1.859, 3.565, 14.067], [8.068, 0.767, 21.009], [9.717, 10.204, 19.137], [2.747, 4.518, 19.125], [1.065, 3.489, 20.825], [2.812, 8.78, 22.769], [6.316, 6.339, 22.827], [8.068, 2.234, 22.402], [6.316, 4.901, 21.304], [6.147, 5.512, 14.613], [4.567, 8.739, 20.817], [7.556, 6.792, 14.076], [0.81, 0.624, 15.456], [7.829, 2.296, 14.969], [7.697, 9.094, 16.975], [1.588, 1.765, 17.958], [7.784, 1.793, 11.723], [8.068, 7.486, 22.4], [7.093, 3.91, 14.082], [9.812, 3.526, 22.778], [8.007, 0.178, 18.158], [0.739, 9.025, 15.478], [1.062, 7.488, 22.401], [7.061, 1.974, 18.396], [9.813, 6.335, 22.829], [9.816, 10.148, 21.302], [9.816, 1.083, 22.83], [1.064, 6.015, 21.013], [4.668, 9.028, 18.543], [10.156, 7.284, 15.87], [3.033, 10.099, 19.224], [1.297, 1.701, 13.698], [2.816, 3.529, 22.78], [1.065, 2.234, 22.407], [10.032, 5.161, 13.743], [1.224, 9.126, 17.33], [2.191, 7.388, 12.296], [2.965, 4.062, 15.73], [8.478, 3.566, 16.49], [4.476, 2.234, 18.648], [4.217, 6.226, 11.564], [2.472, 8.575, 14.611], [6.912, 6.318, 16.519]]}, "structure_after_r2SCAN": {"cell_angstrom": [10.5, 10.5, 28.0], "elements": "O Si Si O O Si Si O O Si O O Si O O O O O Si O O O O O O O O O Si O O Si O O O Si Si O O O Si O O O Si O O Si O O Si Si Si O Si O O O O Si O O Si Si Si O Si Si O O O O Hf Hf O Hf Hf O O O Hf Hf O O O O O O O O O O Hf O O O Hf Hf Hf O O O O O O Hf O Hf O O O O O O O O O Hf Hf Hf O O O Hf O O O Hf O O Hf Hf Hf O O Hf O O Hf O O Hf O Hf Ba O O In O Ba In O O", "tags": "100010111110100100110000101010101110111100001000010111000110101000100110121112112212122212122221121221112221121211222221211111121211212222111122111111111", "positions_angstrom": [[10.514, 0.3, 9.704], [2.773, 7.508, 6.052], [5.548, 6.995, 6.856], [3.584, 1.217, 7.797], [2.503, 1.124, 10.132], [3.217, 6.475, 8.562], [0.042, 4.386, 10.252], [3.74, 9.516, 12.238], [4.557, 10.088, 9.801], [2.494, 8.868, 12.966], [8.3, 2.482, 9.199], [2.497, 7.604, 7.651], [4.985, 9.326, 11.19], [8.548, 8.969, 5.894], [0.393, 4.509, 6.63], [1.071, 9.717, 12.796], [6.854, 7.806, 7.368], [10.115, 5.268, 8.993], [3.916, 1.02, 9.36], [9.02, 1.408, 16.282], [9.142, 8.653, 8.464], [6.147, 5.694, 6.094], [2.276, 0.732, 5.664], [8.913, 0.657, 7.431], [0.728, 3.022, 9.703], [10.33, 0.14, 5.286], [0.625, 1.694, 11.852], [8.212, 4.478, 7.338], [0.951, 1.499, 10.3], [4.796, 1.503, 5.514], [9.24, 3.984, 11.168], [2.027, 4.667, 6.584], [2.703, 6.797, 10.077], [8.908, 9.886, 11.747], [4.94, 2.189, 9.817], [0.05, 9.358, 8.884], [5.335, 3.75, 9.573], [5.314, 7.774, 11.079], [6.23, 10.137, 11.889], [10.296, 7.613, 12.109], [6.69, 4.342, 6.795], [7.545, 0.778, 5.17], [4.416, 7.71, 5.899], [2.776, 3.269, 6.174], [7.605, 0.221, 11.293], [5.593, 3.934, 7.937], [2.401, 5.958, 5.616], [9.656, 5.201, 7.446], [9.346, 6.672, 6.835], [10.081, 2.808, 14.274], [8.824, 0.057, 5.899], [6.019, 6.284, 17.497], [9.987, 9.121, 12.643], [0.749, 8.282, 9.89], [1.202, 10.078, 5.992], [2.55, 5.073, 8.072], [4.798, 6.534, 8.216], [0.82, 5.499, 11.162], [4.249, 4.715, 10.219], [6.364, 1.635, 5.927], [6.687, 3.999, 10.484], [6.475, 1.238, 7.51], [7.985, 3.075, 10.68], [3.366, 1.736, 6.281], [7.773, 1.135, 8.493], [0.888, 9.844, 7.582], [1.181, 7.134, 10.985], [8.456, 7.984, 7.16], [6.737, 3.186, 5.682], [3.33, 1.202, 13.69], [7.478, 0.1, 9.681], [1.851, 8.677, 5.398], [1.479, 10.842, 18.506], [4.896, 2.774, 22.201], [1.417, 4.38, 16.391], [8.522, 4.162, 18.33], [4.774, 1.17, 15.023], [3.145, 1.626, 22.625], [6.638, 1.5, 14.54], [10.175, 5.349, 18.935], [3.143, 10.692, 21.098], [6.648, 10.69, 21.096], [4.554, 5.699, 13.646], [4.896, 4.027, 20.619], [4.78, 10.486, 16.619], [6.648, 9.317, 22.566], [10.146, 9.316, 22.577], [8.407, 9.279, 20.614], [10.104, 2.888, 18.306], [3.144, 6.878, 22.626], [4.372, 2.88, 15.811], [4.896, 1.303, 20.81], [10.143, 5.436, 21.102], [8.395, 6.555, 20.806], [6.647, 1.625, 22.624], [5.09, 5.534, 16.332], [8.402, 8.209, 15.615], [4.895, 8.025, 22.198], [1.356, 4.302, 18.507], [1.388, 9.279, 20.614], [8.398, 4.029, 20.617], [9.523, 9.4, 14.186], [6.656, 5.312, 18.649], [6.518, 10.622, 18.953], [1.395, 1.306, 20.809], [3.142, 5.438, 21.104], [4.894, 6.552, 20.811], [10.714, 2.588, 16.368], [5.339, 7.637, 18.003], [6.647, 4.067, 22.572], [2.063, 3.878, 13.728], [8.398, 1.306, 20.806], [10.038, 10.723, 18.947], [3.067, 5.053, 18.937], [1.395, 4.028, 20.622], [3.142, 9.318, 22.566], [6.646, 6.877, 22.625], [8.398, 2.773, 22.2], [6.646, 5.439, 21.101], [6.342, 5.916, 14.598], [4.897, 9.277, 20.614], [7.389, 7.45, 14.033], [1.066, 0.952, 15.31], [8.155, 2.709, 14.867], [7.936, 9.573, 16.891], [1.852, 2.156, 17.775], [7.797, 1.808, 11.693], [8.397, 8.025, 22.197], [7.452, 4.431, 14.074], [10.141, 4.065, 22.576], [8.296, 0.691, 18.049], [0.906, 9.352, 15.385], [1.392, 8.026, 22.199], [7.388, 2.522, 18.163], [10.142, 6.873, 22.626], [10.146, 10.687, 21.1], [10.146, 1.622, 22.627], [1.393, 6.553, 20.81], [5.002, 9.546, 18.355], [10.283, 7.641, 15.762], [3.381, 10.599, 19.019], [1.533, 1.988, 13.547], [3.146, 4.068, 22.577], [1.395, 2.772, 22.204], [10.334, 5.452, 13.927], [1.495, 9.452, 17.197], [2.246, 7.379, 12.309], [3.338, 4.545, 15.216], [8.912, 4.035, 16.322], [4.784, 2.815, 18.406], [4.173, 6.179, 11.627], [2.583, 8.683, 14.562], [7.284, 6.624, 16.465]]}, "run_times": ["melt and quench of 2 cells with the learned potential PET-MAD, 64 runs (153 atoms): 2,117 to 4,718 s each on 4 vCPUs (AMD EPYC, Intel Xeon).", "r²SCAN relaxation, 128 runs (153 atoms): 93 to 873 s each on 16 vCPUs (AMD EPYC, Intel Xeon).", "HSE06 single point, 4 runs (153 atoms): 339 to 853 s each on 16 vCPUs (AMD EPYC, Intel Xeon)."]}